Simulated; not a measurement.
{"formula": "Ta5Mo4Ir", "space_group": "P4/mmm", "property": "orbital make-up of the electronic states", "method": {"name": "r²SCAN, with Löwdin's projections of the states", "program": "our DFT code", "known_error": "In our tests on 61 crystals, our DFT code and VASP agreed within 0.05 eV on a centre and 1 point on a share nine times in ten, but another choice of orbitals often changes a share by 10 to 60% of itself, and typically moves a centre by 0.1 eV, or by 0.3 for an early metal's d and 0.7 for a metal's p."}, "notes": ["Our DFT code projects the states on free atoms' orbitals, made orthogonal by Löwdin's method, and our own script averages over energy, so counts and shares are approximate.", "A shell's centre is the mean energy of the middle 80% of its filled states, over all its element's atoms, and its marks are the means around their 10% and 90% points. Its count includes its share of the bonds, so a formally empty shell has one too.", "Energies are from the Fermi level, and states are counted down to −12 eV, or −17 for Ta 5d and Mo 4d. A shell may have gaps between its marks, so its centre is a mean and needn't be a level. Weight in a distant band can pull a mark far out, and the centre too.", "Densities of states are of both spins, and are converged to about 5%, except beside narrow peaks and in dips. Those at the Fermi level are averaged over about 0.1 eV, so beside a steep edge they take in its tail.", "The rest of the states lies in shells that aren't named, such as most elements' outer s, or in no orbital, as between the atoms. Most metals' empty p shells aren't projected on, so their neighbours' counts and shares take in part of that weight.", "These states are calculated without spin–orbit coupling, which would split Ir 5d and Ta 5d."], "structure": {"cell": {"a": 3.224, "c": 15.937}, "sites": [["Ta", "1a", 0, 0, 0], ["Ta", "2g", 0, 0, 0.2018], ["Ta", "2g", 0, 0, 0.3994], ["Mo", "2h", 0.5, 0.5, 0.1005], ["Mo", "2h", 0.5, 0.5, 0.3034], ["Ir", "1d", 0.5, 0.5, 0.5]], "relaxed_in": "r²SCAN", "starting_structure": "a calculated one from the Alexandria database"}, "values": {"filled_shells": {"Ta 5d": {"electrons_per_atom": 3.9, "centre_eV": -2.46, "lower_mark_eV": -4.7, "upper_mark_eV": -0.7}, "Mo 4d": {"electrons_per_atom": 5.3, "centre_eV": -2.14, "lower_mark_eV": -4.2, "upper_mark_eV": -0.6}, "Ir 5d": {"electrons_per_atom": 7.9, "centre_eV": -3.83, "lower_mark_eV": -5.6, "upper_mark_eV": -1.3}}, "states_at_the_fermi_level_per_eV_per_atom": 0.5, "mean_states_per_eV_per_atom_in_ranges_from_the_fermi_level": {"−1.5 to 0 eV": 1.03, "−0.3 to 0 eV": 0.61, "0 to 0.3 eV": 0.49, "0 to 1.5 eV": 0.55}, "shares_at_the_fermi_level_percent": {"Mo 4d": 41, "Ta 5d": 30, "Ir 5d": 12, "the rest": 17}, "states_at_the_fermi_level_per_eV_per_atom_of_its_element": {"Ta 5d": 0.3, "Mo 4d": 0.51, "Ir 5d": 0.62}}, "ground_state": {"method": "r²SCAN", "program": "our DFT code", "energy_above_hull_meV_per_atom": 58, "magnetic_order": "none"}, "notes_on_the_results": {"notes": ["Within 1.5 eV of the Fermi level the density of states, per eV and atom and averaged over about 0.1 eV, is highest (1.33) at −1.10 eV. Within 1.5 eV of the Fermi level it is lowest (0.41) at +1.35 eV."]}, "run_times": {"this_property": ["Our DFT code, r²SCAN single point with density of states (10 atoms, 363 k-points, 2,000-point k-mesh for the density of states): 18 s on 16 vCPUs (AMD EPYC)."]}}